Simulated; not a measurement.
{"formula": "YAg2Al2", "space_group": "I4/mmm", "property": "relaxed structure and formation energy", "method": {"name": "r²SCAN", "program": "dft", "known_error": "On alloys and other crystals with few anions or none in our tests, it missed measured formation enthalpies by 0.05 eV per atom and volumes by 1.5% on average. Its competing phases and elements may have used any of our builds. Put on one zero, their energies agreed within 0.13 meV per atom in nine of ten, but about one magnetic run in fifty ended in another state."}, "notes": ["A learned potential took the relaxation's first steps, and DFT finished it. No distortion of lower symmetry was looked for, except any that an order of spins or orbitals brings, so the crystal may be unstable against one.", "The hull is built from a list of measured and predicted phases of these elements, in the same method. Most of those were relaxed by a learned potential and then loosely by DFT, which in a few left the potential's cell as it was.", "In our tests the cohesive energies of 22 transition metals missed by 0.4 eV per atom on average, and a compound carries its elements' errors in proportion.", "The states at the Fermi level are averaged over about 0.1 eV.", "The formation energy is relative to hcp Y (ferromagnetic in r²SCAN, unlike the real metal; the moments lower that metal by about 40 meV per Y atom), fcc Ag and fcc Al.", "Our list of phases has no other structure of this formula, so none was compared."], "values": {"formation_energy_eV_per_atom": -0.326, "energy_above_hull_meV_per_atom": 71, "cohesive_energy_eV_per_atom": 3.73, "band_gap_eV": 0.0, "states_at_fermi_level_per_eV_per_atom": 0.49, "unenhanced_sommerfeld_coefficient_mJ_per_K2_per_mol_of_atoms": 1.16, "density_g_per_cm3": 5.97, "volume_Å3_per_atom": 19.95, "magnetic_order": "none", "dimensions_of_bonding": 3, "is_polar": false, "nearest_neighbours_Å": {"Al–Al": 2.51, "Ag–Al": 2.58, "Y–Al": 3.31}, "neighbours": {"Y": "8 Al at 3.31 Å and 8 Ag at 3.43 Å", "Ag": "4 Al at 2.58 Å, 4 Ag at 3.06 Å and 4 Y at 3.43 Å [distorted cuboctahedron]", "Al": "1 Al at 2.51 Å, 4 Ag at 2.58 Å and 4 Y at 3.31 Å"}, "lowest_mixture_of_other_formulas": [{"formula": "Y2Ag5Al5", "space_group": "Pmmm", "share_of_atoms": 0.457, "formation_energy_eV_per_atom": -0.354, "structure_is_from": "OQMD"}, {"formula": "Y2Ag4Al3", "space_group": "C2/m", "share_of_atoms": 0.429, "formation_energy_eV_per_atom": -0.415, "structure_is_from": "our own calculations"}, {"formula": "Y3Ag2Al7", "space_group": "R-3m", "share_of_atoms": 0.114, "formation_energy_eV_per_atom": -0.5, "structure_is_by_analogy": true}], "energy_above_that_mixture_meV_per_atom": 71}, "structure": {"cell": {"a": 4.332, "c": 10.629}, "sites": [["Y", "2a", 0, 0, 0], ["Ag", "4d", 0, 0.5, 0.25], ["Al", "4e", 0, 0, 0.3821]], "relaxed_in": "r²SCAN", "before_relaxation": {"source": "a calculated one from the Open Quantum Materials Database", "space_group": "I4/mmm", "cell": {"a": 4.273, "c": 10.929}, "sites": [["Y", "2a", 0, 0, 0], ["Ag", "4d", 0, 0.5, 0.25], ["Al", "4e", 0, 0, 0.386]]}}, "notes_on_the_results": {"notes": ["No lower state came from starting with parallel or opposed spins."]}, "run_times": {"relaxation_and_ground_state": ["The learned potential PET-MAD, first guess at the structure, which DFT may not use (5 atoms): 12 s on 4 vCPUs (AMD EPYC).", "r²SCAN single point, 10 runs: from 4 s (5 atoms, 392 k-points, light settings) to 11 s (10 atoms, 200 k-points, spin-polarised, light settings) on 4 vCPUs, summing to 71 s.", "r²SCAN single point (10 atoms, 256 k-points, spin-polarised, light settings): 11 s on 16 vCPUs (AMD EPYC).", "r²SCAN relaxation, 2 runs (5 atoms): 9 s (864 k-points, 5 steps) and 11 s (400 k-points, 6 steps) on 4 vCPUs (AMD EPYC).", "r²SCAN single point with band energies (5 atoms, 512 k-points, bands at 199 k-points): 9 s on 4 vCPUs (AMD EPYC).", "Together these used 10 vCPU-minutes."]}}